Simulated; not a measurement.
{"formula": "K2CaHgCl6", "space_group": "R3", "property": "electric field gradients and quadrupole couplings", "method": {"name": "r²SCAN+rVV10", "program": "dft", "known_error": "These runs use's own PAW data, which differ from the ground state's."}, "notes": ["The gradients are for atoms at rest. Vzz is the tensor's principal value of largest size. A coupling is the size of eQVzz/h, for the isotope's tabulated quadrupole moment Q (Stone, IAEA, INDC(NDS)-0833, 2021). A site's number counts its element's sites in the structure's order.", "Spin–orbit coupling is left out, which can move the gradients at and beside Hg. In our tests it moved some heavy elements' by next to nothing, and Bi's in Bi₂Se₃ by over half.", "We haven't compared a gradient at Hg with measurement, so the known error doesn't cover it.", "The remaining notes are on the crystal's structure and ground state.", "The gap of a halide in r²SCAN+rVV10 is typically 25 to 35% too narrow, by our tests."], "values": {"sites": {"K1": {"Vzz_1e21_V_per_m2": 1.1, "asymmetry": 0.0, "isotope": "39K", "quadrupole_coupling_size_MHz": 1.61, "highest_NQR_line_MHz": 0.803}, "K2": {"Vzz_1e21_V_per_m2": 1.36, "asymmetry": 0.0, "isotope": "39K", "quadrupole_coupling_size_MHz": 1.99, "highest_NQR_line_MHz": 0.993}, "Ca": {"Vzz_1e21_V_per_m2": 0.63, "asymmetry": 0.0, "isotope": "43Ca", "quadrupole_coupling_size_MHz": 0.617, "highest_NQR_line_MHz": 0.132}, "Hg": {"Vzz_1e21_V_per_m2": 3.14, "asymmetry": 0.0, "Vzz_axis": "along c", "isotope": "201Hg", "quadrupole_coupling_size_MHz": 29.3, "highest_NQR_line_MHz": 14.7}, "Cl1": {"Vzz_1e21_V_per_m2": 9.81, "asymmetry": 0.03, "isotope": "35Cl", "quadrupole_coupling_size_MHz": 19.4, "highest_NQR_line_MHz": 9.69}, "Cl2": {"Vzz_1e21_V_per_m2": 8.36, "asymmetry": 0.02, "isotope": "35Cl", "quadrupole_coupling_size_MHz": 16.5, "highest_NQR_line_MHz": 8.26}}}, "structure": {"cell": {"a": 7.408, "c": 17.776}, "sites": [["K", "3a", 0, 0, 0], ["K", "3a", 0, 0, 0.4955], ["Ca", "3a", 0, 0, 0.7291], ["Hg", "3a", 0, 0, 0.2299], ["Cl", "9b", 0.0817, 0.3391, 0.3056], ["Cl", "9b", 0.0847, 0.7398, 0.8066]], "relaxed_in": "r²SCAN+rVV10", "starting_structure": "a calculated one from the Alexandria database"}, "ground_state": {"method": "r²SCAN+rVV10", "program": "dft", "energy_above_hull_meV_per_atom": 44, "magnetic_order": "none"}, "run_times": {"this_property": ["r²SCAN+rVV10 single point with electric field gradients (10 atoms, 5×5×5 k-mesh): 26 s on 4 vCPUs (Intel Xeon)."]}}